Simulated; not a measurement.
{"formula": "NbNi2Te2Se", "space_group": "P2_1/m", "property": "plasma frequency and Fermi velocity", "method": {"name": "r²SCAN+rVV10", "program": "The DFT code and BoltzTraP2 26.3.1", "known_error": "In our tests on 28 metals, its plasma frequencies missed the measured ones by 13% in the median and were mostly too high, most of all in the magnets Fe and FeSn, at 1.7 and 2.6 times the measured."}, "notes": ["BoltzTraP2 interpolated the bands from 1660 irreducible k-points. The sums over the Fermi surface are at 300 K, without spin–orbit coupling. The plasma frequency is Drude's, unscreened. All electrons are taken to have one mean free path λ, which isn't calculated. Correlations that make electrons heavier are left out."], "structure": {"cell": {"a": 7.516, "b": 3.559, "c": 10.044, "beta": 106.19}, "sites": [["Ni", "2e", 0.047, 0.25, 0.4302], ["Ni", "2e", 0.5961, 0.25, 0.0908], ["Nb", "2e", 0.2204, 0.25, 0.6932], ["Te", "2e", 0.5867, 0.25, 0.8319], ["Te", "2e", 0.9483, 0.25, 0.1661], ["Se", "2e", 0.7383, 0.25, 0.4959]], "relaxed_in": "r²SCAN+rVV10", "starting_structure": "a calculated one from the Open Quantum Materials Database"}, "values": {"plasma_frequency_eV": 1.77, "rms_fermi_velocity_1e5_m_per_s": 2.47, "resistivity_times_mean_free_path_1e-16_ohm_m2": 42.5, "lowest_plasma_frequency_eV": 0.57, "highest_plasma_frequency_eV": 2.73, "resistivity_times_mean_free_path_along_best_axis_1e-16_ohm_m2": 19.0, "resistivity_times_mean_free_path_along_worst_axis_1e-16_ohm_m2": 283}, "ground_state": {"method": "r²SCAN+rVV10", "program": "dft", "energy_above_hull_meV_per_atom": 38, "magnetic_order": "none"}, "notes_on_the_results": {"notes": ["The plasma frequency is 2.73 eV along b, 1.26 at 19° from [101] and 0.57 at 2° from [10−1], with a root mean square of 1.77. On their own k-mesh, these sums have 0.42 states per eV and atom at the Fermi level.", "The resistivity times λ is 19.0 × 10⁻¹⁶ Ω m² along b, 70.0 at 20° from [101] and 283 at 3° from [10−1], with a harmonic mean of 42.5."]}, "run_times": {"this_property": ["r²SCAN+rVV10 single point with band energies, 8 runs (12 atoms, 168 k-points): from 13 s (bands at 84 k-points) to 41 s (bands at 320 k-points) on 16 vCPUs, summing to 3.5 min.", "BoltzTraP2, band interpolation and Boltzmann transport, 4 runs (12 atoms, 7 bands): from 3 s (84 irreducible k-points) to 13 s (1,660 irreducible k-points) on 4 vCPUs (AMD EPYC), summing to 22 s.", "Together these used 57 vCPU-minutes."]}}